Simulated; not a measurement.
{"title": "Selective deposition: Ru(acac)₂(CO)₂ [bis(acetylacetonato)dicarbonylruthenium] on a layer of the inhibitor SiMe₂(NMe₂)₂ [bis(dimethylamino)dimethylsilane] on methylated amorphous SiO₂ (a model of SiOCH), with 2.8 Si–CH₃ and 1.4 OH per nm²", "layer": {"each_molecule_binds_by": "SiMe₂(NMe₂)₂ + H* → SiC₄H₁₂N* + C₂H₇N", "molecules_in_the_full_cell": 1, "molecules_per_nm2": 0.7, "note": "The layer is taken as given here, whether or not it would form and last at a process's temperature."}, "notation": "A star marks what is bound to the surface, and an inhibitor's group is written as its formula in square brackets.", "series": [{"series": "Selective deposition: Ru(acac)₂(CO)₂ [bis(acetylacetonato)dicarbonylruthenium] on a layer of SiMe₂(NMe₂)₂ [bis(dimethylamino)dimethylsilane] on each surface", "what_changes": "the surface"}, {"series": "Selective deposition: each precursor on a layer of SiMe₂(NMe₂)₂ [bis(dimethylamino)dimethylsilane] on methylated amorphous SiO₂ (a model of SiOCH), with 2.8 Si–CH₃ and 1.4 OH per nm²", "what_changes": "the precursor"}, {"series": "Selective deposition: Ru(acac)₂(CO)₂ [bis(acetylacetonato)dicarbonylruthenium] on a layer of each inhibitor on methylated amorphous SiO₂ (a model of SiOCH), with 2.8 Si–CH₃ and 1.4 OH per nm²", "what_changes": "the inhibitor"}], "method": {"slab": "The slab was cut from a glass that the learned potential PET-MAD-S 1.6 quenched from the melt, and that r²SCAN+rVV10 relaxed to zero stress. Its lower part is held, and the cut bonds there are capped with H or OH. That potential chose which silanols to condense, and CH₃ then took the place of four of the six OH that were left. One OH lies in the open, and the other is sheltered, on a Si that also bears a CH₃. r²SCAN+rVV10 relaxed that, and found none of a learned potential's annealed forms lower. Learned potentials proposed the layer's packing. For this record DFT relaxed all but the 34 held atoms of the slab's 126 (Si₃₀C₈H₃₁NO₅₆), in a periodic cell of 12.05 by 12.04 Å at 91° (1.45 nm²) that is 30 Å high.", "dft": "Plane-wave PAW DFT, with a cutoff of 540 eV (around which the plane waves fade out), the Γ point alone, Gaussian smearing of 0.01 eV and a dipole correction. Each gas is one molecule in a box, at the same cutoff. Structures were converged on r²SCAN+rVV10's own forces, to 0.05 eV/Å, or at worst 0.1, unless a doubt says otherwise, by our optimiser, in which a learned potential only chooses the next point. Each energy is then a single point with a search for lower electronic states, magnetic ones included. The values in HSE06-D3(BJ), optB88-vdW, rev-vdW-DF2 and ωB97M-V are such single points on r²SCAN+rVV10's structures, and not those methods' own minima or saddles.", "search": "The structures were proposed by the potential PET-MAD (PET-MAD-S 1.6, learned from r²SCAN without spin), with D3(BJ) added. For binding, the whole precursor was dropped on the layer from up to 32 starts, and the lowest were briefly annealed with the layer. A reaction's own start counts as bound too, unless the potential's way in to it has a hump that would hinder it. A lower start behind such a hump is noted, or listed as a reaction if it binds by over 1.8 eV. Each search's energies count from the lowest, in DFT, of a few forms of the layer alone, among them any lower one that it had itself made. These reactions were searched, unless a note says otherwise: the sort that is fastest on the clean face and up to two others, at the roomiest places that the layer leaves, and the likeliest of a few sorts of attack on the inhibitor. For each, the precursor was lowered into the layer from up to 32 starts, held with its bonds half made, and annealed. The lowest structures were climbed to saddles, or scanned along those bonds. Where the top was low, the precursor was also drawn back out by stages, to look for a higher point on its way in. DFT then converged the best path's top and its products, but didn't follow the path between them. A saddle has a negative curvature in DFT along the reacting bonds, and may have soft unstable motions besides. Where none was reached, the top is a structure that springs held, without the springs' energy, which can lie above or below the true saddle. Where the way in has a top too, the values are for the one whose free energy at 500 K is estimated to be higher, and each rate takes whichever is higher by its own method and temperature. A second learned potential also annealed some of the best structures, and its structure is used where DFT found that clearly lower. A lower pose or path, or another reaction altogether, may exist.", "states": "All of these are r²SCAN+rVV10's, unless a key names another method. An atom's number is its place in the cell, and a bonded neighbour is any atom within about 1.3 times the sum of the covalent radii, which at a saddle can be a mere contact. Energies count from the surface before the step, with any arriving gas far away. A slab's gap and edges are those of the whole thin slab at its k-points, surface states and underside included, so they aren't the material's own. The dipole is the whole cell's, and is positive where its positive end is on top. The room above a site is the mean distance to the inhibitors' nearest heavy atom from points 1.5, 3 and 4.5 Å above it, each counted up to 6 Å. Positions are those of the precursor and the atoms that hold it, with the vacuum along +z.", "rates": "Rates are by transition-state theory, from each named method's energies on r²SCAN+rVV10's structures, with a value for each temperature. The spread is the range of the methods' logarithms. rev-vdW-DF2 and optB88-vdW are close kin, so their agreement shows little. Gases are ideal, with their translation, rigid rotation, symmetry number and spin. Estimated vibrations come from a rule of ours, which turns a gas's rigid motions into soft vibrations and is fitted to calculated ones, so their prefactors are only typical ones. On 919 calculated states, most of them outside that fit, it misses the free energy's thermal part by 12% on average (about 13-fold in a rate at 280 °C), and by far more with bulky ligands, so it's shifted to match a like calculated state where there is one. For a bulky precursor that is bonded or reacting on an insulator's layer, that shift instead comes from fits of ours to how tightly its structure is held, made on about 4,000 calculated states. With each face left out in turn, they miss those states' thermal part by 5% on average (about threefold in a rate at 250 °C). They're less sure in the most crowded states, and at a top that is no saddle. Every site is taken to cover 0.2 nm², to match the calculated one, to ignore its neighbours and to trap each molecule that strikes it while it's empty. Desorption follows from that by detailed balance. “At once” marks a constant over kT/h, about 10¹³ s⁻¹, where this theory fails and no spread is given. A reaction's rate is how fast an unreacted site is converted for good, if that were its only reaction. A product can fall back until its by-product leaves, or until a further step uses it up, which is assumed to take a second. Only the time that a site spends unreacted is counted, so a rate can exceed that step's. The rate includes the wait for a molecule, so it can't exceed the collisions, and methods that all reach that limit may still differ on the barrier. Tunnelling, other conformers and a weakly bound molecule's free gliding are left out, so the spread isn't the whole error. These are single steps on an ideal face, and not rates of growth."}, "known_errors": ["This method's transition states missed our check against measurements: r²SCAN+rVV10 put 18 of 19, mostly of small molecules on silicon and metals, lower against the gas than experiments do, and was off by 0.38 eV on average (76% of their mean size, or 3.7 decades in a rate at 250 °C), and rev-vdW-DF2 by 0.30 eV (59%). A second check judged r²SCAN+rVV10's mean errors by pass marks that we fixed beforehand. Its measurements are mostly of small molecules, and its desorptions mostly of weakly bound ones, near 200 K. The 55 free-energy barriers to desorption from metals were 22% off, mostly too high, which passes, but is no better than guessing one value for all (rev-vdW-DF2 was 30% off, mostly too low, and misses). Without Au and Ag r²SCAN+rVV10's error is 32%, which would miss. The 31 on bare oxides and graphite were 18% off, which passes (rev-vdW-DF2 was 29% off, and misses). The 20 prefactors of desorption were 1.5 decades off, mostly too high, which only just passes, but is no better than guessing one value for all. The 16 free-energy barriers to a first reaction on metals were 26% off, mostly too low, which misses (rev-vdW-DF2 was 26% off, mostly too low, and misses). The 14 free-energy barriers to a layer's decomposition on metals were 51% off, mostly too high, which misses, and is no better than guessing one value for all (rev-vdW-DF2 was 50% off, and misses). The worst was four times too high, in a perfect layer that left its fragments no free site, and 3 more layers gave no value. The 10 chances that a precursor reacts at a collision were 4.2 decades off, too high in 8, which misses, and is no better than guessing one value for all (rev-vdW-DF2 was 4.0 decades off, too high in 8, and misses). About half of those references are our estimates from the dose that saturates a face, whereas the calculation is for its best site. The 12 chances that H₂ or CH₄ reacts at a collision with a metal were 1.6 decades off, too high in 12, which passes (rev-vdW-DF2 was 1.0 decades off, too high in 10, and passes). The 43 full layers' densities were 27% off, which misses. On metals the outcome was right for 42 of 43 molecules that react on heating, and 18 of 27 that leave whole, which misses. Another 5 of its slowest cases hadn't ended. No rate was checked for a precursor of Mo, Ru or Hf, on a native oxide, or for any precursor on a layer.", "The layer is one packing in a small periodic cell, on an ideal slab, and a missing molecule repeats in every cell. A real layer has a range of gaps, and boundaries and dirt, and can spread aside to make room. A co-reactant can also change it, as by hydrolysing a silane's remaining ligands. So these numbers don't say whether a real film grows. No barrier in a layer has been checked against a measurement.", "Forty cases on layers were searched again, from another seed and with twice the effort. In r²SCAN+rVV10, 76 bound states moved by 0.06 eV on average (5% of the binding), and three were lower by 0.2 to 0.9 eV. 126 reactions' tops moved by 0.15 eV (13% of their mean distance from the gas's level): 12 were lower by 0.2 to 1.3 eV, and 14 higher by 0.2 to 1.0. So the fastest rate at 250 °C moved over a hundredfold on 17 of 75 faces. Both searches share their potentials and their rules for sites, and can miss the same path.", "Outside the rates, energies are electronic ones, extrapolated to no smearing, with no zero-point, thermal or entropy terms and no spin–orbit coupling. They hold for this slab and coverage, and the slab's size wasn't varied for this case.", "These are calculated steps on ideal slabs, and no forecast of whether or where a film grows, even where the methods agree. A rule that we built on such steps called 22 of 50 published cases of selective deposition rightly (44%), where always saying “no selectivity” gets 25.", "The SiOCH slab may not be in its lowest form. "], "doubts": ["This is one patch of 1.5 nm² of one glass, whose sites differ from each other and from other patches'. It has strained small rings, and hollows about 5 Å deep. Its methyls are all on top, where a real low-k film also has them inside, and often pores."], "on_the_full_layer": {"doubts": ["Some of these results are doubtful; see the notes after them."], "the_layer_alone": {"room_above_the_roomiest_site_Å": 6.0, "gap_eV": {"r²SCAN+rVV10": 3.83, "HSE06-D3(BJ)": 4.71}, "band_edges_from_the_vacuum_eV": {"r²SCAN+rVV10": {"highest_filled": -5.03, "lowest_empty": -1.2}, "HSE06-D3(BJ)": {"highest_filled": -5.71, "lowest_empty": -1.0}}, "dipole_e_Å": 0.03}, "binding": {"value": {"quantity": "adsorption energy of the whole precursor, which is negative where it binds", "eV": {"r²SCAN+rVV10": -0.82, "HSE06-D3(BJ)": -0.9, "optB88-vdW": -1.11, "rev-vdW-DF2": -0.72, "ωB97M-V": -0.89}, "agreement": "The slab's 5 methods with dispersion agree on the sign, and span 0.39 eV, or 48% of r²SCAN+rVV10's value."}, "held_by": "no bond or hydrogen bond, going by distances", "shortest_distances_Å": {"its H to the face's Si": 3.06}, "height_of_its_Ru_above_the_undisturbed_layer's_highest_heavy_atom_Å": 0.8, "bader_charge_of_the_bound_molecule_e": -0.01}, "reactions": [{"sort": "exchange of its acac with the face's O–H", "equation": "O–H* + Ru(acac)₂(CO)₂ → O–Ru(acac)(CO)₂* + Hacac"}, {"sort": "loss of its CO to the gas", "equation": "Ru(acac)₂(CO)₂ → Ru(acac)₂(CO)* + CO", "outcome": "Its products didn't keep their bonds as DFT relaxed them."}, {"sort": "an attack at a lone pair of the inhibitor's N", "equation": "[C₄H₁₂NSi]* + Ru(acac)₂(CO)₂ → [C₄H₁₂NSi]Ru(acac)₂(CO)* + CO", "outcome": "DFT converged a saddle, which in the learned potential leads from the whole precursor to the products. On the way in between the inhibitors, the potential found no hump that lay above both its own top of the reaction and a level 1.1 eV under the gas.", "values": [{"quantity": "energy of the saddle, from the layer and the gas apart", "eV": {"r²SCAN+rVV10": 1.44, "HSE06-D3(BJ)": 1.45, "optB88-vdW": 1.12, "rev-vdW-DF2": 1.53, "ωB97M-V": 1.03}, "agreement": "The slab's 5 methods with dispersion agree on the sign, and span 0.50 eV, or 35% of r²SCAN+rVV10's value."}, {"quantity": "barrier, from the bound precursor to the saddle", "eV": {"r²SCAN+rVV10": 2.26, "HSE06-D3(BJ)": 2.35, "optB88-vdW": 2.22, "rev-vdW-DF2": 2.25, "ωB97M-V": 1.92}, "agreement": "The slab's 5 methods with dispersion span 0.43 eV, or 19% of r²SCAN+rVV10's value."}, {"quantity": "reaction energy with all the products on the surface, from the layer and the gas apart", "eV": {"r²SCAN+rVV10": 0.31, "HSE06-D3(BJ)": 0.21, "optB88-vdW": 0.07, "rev-vdW-DF2": 0.41, "ωB97M-V": -0.25}, "agreement": "The slab's 5 methods with dispersion disagree on the sign, and span 0.66 eV, or 213% of r²SCAN+rVV10's value."}, {"quantity": "reaction energy with its last product in the gas, from the layer and the gas apart", "eV": {"r²SCAN+rVV10": 0.47, "HSE06-D3(BJ)": 0.36, "optB88-vdW": 0.25, "rev-vdW-DF2": 0.54, "ωB97M-V": -0.1}, "agreement": "The slab's 5 methods with dispersion disagree on the sign, and span 0.64 eV, or 136% of r²SCAN+rVV10's value."}], "notes": ["HSE06-D3(BJ)'s values are less sure, since the program warned of the reaction's top (dispersion reference change)."], "states": [{"state": "the reaction's top", "energy_eV": 1.44, "lengths_Å": {"Ru127–N119": 2.2, "Ru127–C156": 2.57}, "height_of_its_Ru_above_the_undisturbed_layer's_highest_heavy_atom_Å": 0.8, "bonded_neighbours_Å": {"N119": "C118 1.48, C120 1.49, Si109 1.81, Ru127 2.20", "Ru127": "C158 1.80, O144 2.01, O148 2.04, O130 2.14, N119 2.20", "C156": "O157 1.14"}, "bader_charges_e": {"N119": -1.4, "Ru127": 1.35, "C156": 1.15}, "gap_eV": {"r²SCAN+rVV10": 2.59, "HSE06-D3(BJ)": 3.71}, "dipole_e_Å": -0.15}, {"state": "the products on the surface", "energy_eV": 0.31, "lengths_Å": {"Ru127–N119": 2.2, "Ru127–C156": 4.07}, "height_of_its_Ru_above_the_undisturbed_layer's_highest_heavy_atom_Å": 1.2, "bonded_neighbours_Å": {"N119": "C120 1.48, C118 1.48, Si109 1.79, Ru127 2.20", "Ru127": "C158 1.82, O148 2.04, O144 2.05, O134 2.05, O130 2.08, N119 2.20", "C156": "O157 1.13"}, "bader_charges_e": {"N119": -1.4, "Ru127": 1.38, "C156": 1.2}, "gap_eV": {"r²SCAN+rVV10": 2.61, "HSE06-D3(BJ)": 3.79}, "dipole_e_Å": -0.38}, {"state": "the surface without what leaves", "energy_eV": 0.47, "lengths_Å": {"Ru127–N119": 2.2}, "height_of_its_Ru_above_the_undisturbed_layer's_highest_heavy_atom_Å": 1.2, "bonded_neighbours_Å": {"N119": "C120 1.48, C118 1.48, Si109 1.79, Ru127 2.20", "Ru127": "C158 1.82, O148 2.04, O134 2.05, O144 2.05, O130 2.09, N119 2.20"}, "bader_charges_e": {"N119": -1.4, "Ru127": 1.38}, "gap_eV": {"r²SCAN+rVV10": 2.61, "HSE06-D3(BJ)": 3.78}, "dipole_e_Å": -0.36}]}], "rates": {"celsius": [150, 250, 350], "gas_pressure_Pa": 10, "log10_collisions_with_a_site_per_second": [4.1, 4.1, 4.0], "the_whole_molecule": {"vibrations": "estimated", "entropy_of_adsorption_J_per_mol_K_at_250_C_and_1_bar": -208, "desorption": {"log10_prefactor_per_second_at_250_C": 18.7, "arrhenius_activation_energy_eV_at_250_C": {"r²SCAN+rVV10": 0.7, "rev-vdW-DF2": 0.61, "optB88-vdW": 0.99, "HSE06-D3(BJ)": 0.79, "ωB97M-V": 0.78}, "log10_rate_constant_per_second": {"r²SCAN+rVV10": [10.3, 11.9, 13.0], "rev-vdW-DF2": [11.4, 12.8, "at once"], "optB88-vdW": [6.9, 9.1, 10.7], "HSE06-D3(BJ)": [9.3, 11.1, 12.3], "ωB97M-V": [9.4, 11.2, 12.4], "spread": [4.5, 3.7, null]}}, "log10_share_of_sites_taken_if_it_did_not_react": {"r²SCAN+rVV10": [-6.2, -7.9, -9.0], "rev-vdW-DF2": [-7.3, -8.8, -9.7], "optB88-vdW": [-2.7, -5.1, -6.6], "HSE06-D3(BJ)": [-5.2, -7.0, -8.3], "ωB97M-V": [-5.3, -7.1, -8.4], "spread": [4.6, 3.7, 3.1]}}, "reactions": [{"equation": "O–H* + Ru(acac)₂(CO)₂ → O–Ru(acac)(CO)₂* + Hacac"}, {"equation": "[C₄H₁₂NSi]* + Ru(acac)₂(CO)₂ → [C₄H₁₂NSi]Ru(acac)₂(CO)* + CO, where the inhibitor's group is in square brackets", "vibrations": "estimated", "over_its_transition_state_from_the_bound_molecule": {"log10_prefactor_per_second_at_250_C": 11.6, "log10_rate_constant_per_second": {"r²SCAN+rVV10": [-14.9, -9.8, -6.4], "rev-vdW-DF2": [-14.8, -9.7, -6.3], "optB88-vdW": [-14.5, -9.5, -6.1], "HSE06-D3(BJ)": [-16.0, -10.7, -7.1], "ωB97M-V": [-10.8, -6.6, -3.6], "spread": [5.2, 4.1, 3.5]}}, "log10_rate_per_site_per_second_if_it_were_the_only_reaction": {"r²SCAN+rVV10": [-21.1, -17.7, -15.3], "rev-vdW-DF2": [-22.1, -18.5, -16.0], "optB88-vdW": [-17.2, -14.5, -12.7], "HSE06-D3(BJ)": [-21.2, -17.8, -15.4], "ωB97M-V": [-16.1, -13.7, -12.0], "spread": [6.0, 4.8, 4.0]}}]}, "notes_on_the_results": {"doubts": ["D3's coefficients for Ru switch near these structures, by a step of about 0.10 eV for each such atom, so HSE06-D3(BJ)'s values are less sure."]}}, "run_times": ["annealing of the layer with the learned potential PET-MAD and D3(BJ) (126 atoms): 526 s on 16 vCPUs (AMD EPYC).", "search for the precursor's poses on the layer with the learned potential PET-MAD and D3(BJ) (159 atoms): 908 s on 16 vCPUs (AMD EPYC).", "search for the precursor's reaction in the layer with the learned potential PET-MAD and D3(BJ), 3 runs (159 atoms): 4,258 to 4,984 s each on 16 vCPUs (AMD EPYC).", "r²SCAN+rVV10 relaxation of a molecule in the DFT code, with the learned potential PET-MAD choosing the steps (33 atoms): 293 s on 16 vCPUs (AMD EPYC).", "r²SCAN+rVV10 single point of a molecule in the DFT code, with a search for lower electronic states (33 atoms): 55 s on 16 vCPUs (AMD EPYC).", "r²SCAN+rVV10 relaxation, with the learned potential PET-MAD choosing the steps, 12 runs (126 to 159 atoms): 32 to 590 s each on 16 vCPUs (AMD EPYC, Intel Xeon).", "anneals by molecular dynamics, and relaxations with a learned potential, and not DFT, 4 runs (159 atoms): 94 to 235 s each on one shared H100.", "r²SCAN+rVV10 single point, with a search for lower electronic states, 11 runs (126 to 159 atoms): 75 to 513 s each on 16 vCPUs (AMD EPYC, Intel Xeon).", "r²SCAN+rVV10 search for a saddle in the DFT code, with the learned potential PET-MAD choosing the steps, 3 runs (159 atoms): 116 to 292 s each on 16 vCPUs (AMD EPYC).", "r²SCAN+rVV10 relaxation of a molecule in the DFT code, with the learned potential PET-MAD choosing the steps, 2 runs (2 to 15 atoms): 14 to 41 s each on 8 vCPUs (AMD EPYC).", "r²SCAN+rVV10 single point of a molecule in the DFT code, with a search for lower electronic states, 2 runs (2 to 15 atoms): 18 to 29 s each on 8 vCPUs (AMD EPYC).", "r²SCAN+rVV10 held relaxation, with the learned potential PET-MAD choosing the steps, 2 runs (159 atoms): 73 to 156 s each on 16 vCPUs (AMD EPYC).", "rev-vdW-DF2 single point, with a search for lower electronic states (126 atoms): 98 s on 16 vCPUs (AMD EPYC).", "optB88-vdW single point, with a search for lower electronic states (126 atoms): 63 s on 16 vCPUs (AMD EPYC).", "HSE06-D3(BJ) single point, with a search for lower electronic states (126 atoms): 15 s on one H200.", "ωB97M-V single point, with a search for lower electronic states (126 atoms): 25 s on one H200.", "rev-vdW-DF2 single point of a molecule in the DFT code, with a search for lower electronic states (33 atoms): 26 s on 16 vCPUs (AMD EPYC).", "optB88-vdW single point of a molecule in the DFT code, with a search for lower electronic states (33 atoms): 89 s on 16 vCPUs (Intel Xeon).", "HSE06-D3(BJ) single point of a molecule in the DFT code, with a search for lower electronic states (33 atoms): 57 s on 16 vCPUs (AMD EPYC).", "ωB97M-V single point of a molecule in the DFT code, with a search for lower electronic states (33 atoms): 780 s on 16 vCPUs (Intel Xeon).", "rev-vdW-DF2 single point of a molecule in the DFT code, with a search for lower electronic states, 2 runs (2 to 15 atoms): 12 to 19 s each on 8 vCPUs (AMD EPYC).", "optB88-vdW single point of a molecule in the DFT code, with a search for lower electronic states, 2 runs (2 to 15 atoms): 10 to 19 s each on 8 vCPUs (AMD EPYC).", "HSE06-D3(BJ) single point of a molecule in the DFT code, with a search for lower electronic states, 2 runs (2 to 15 atoms): 11 to 25 s each on 8 vCPUs (AMD EPYC).", "ωB97M-V single point of a molecule in the DFT code, with a search for lower electronic states, 2 runs (2 to 15 atoms): 28 to 61 s each on 8 vCPUs (AMD EPYC).", "rev-vdW-DF2 single points on 10 structures in the DFT code, with a search for lower electronic states (159 atoms): 583 s on 16 vCPUs (AMD EPYC).", "optB88-vdW single points on 10 structures in the DFT code, with a search for lower electronic states (159 atoms): 3,553 s on 16 vCPUs (Intel Xeon).", "HSE06-D3(BJ) single points on 10 structures in the DFT code, with a search for lower electronic states (159 atoms): 3,662 s on 16 vCPUs (Intel Xeon).", "ωB97M-V single points on 10 structures in the DFT code, with a search for lower electronic states (159 atoms): 11,256 s on 16 vCPUs (AMD EPYC)."]}